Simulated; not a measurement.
{"property": "hyperfine couplings of a paramagnetic defect, as ESR and ENDOR would see them", "host": "monoclinic HfO₂", "formula": "HfO2", "defect": "Mn on a site of Hf", "symbol": "Mn_Hf", "charge": -1, "spin_S": "2", "method": "Every coupling is calculated by DFT, and not measured, in the plane-wave PAW program VASP 6.6.1 (a patched build), with the tensors as in Szász, Hornos, Marsman and Gali (Phys. Rev. B 88, 075202). Each is under its method's name: the screened hybrid HSE06; DD-PBE0, an unscreened hybrid with a share of 1/ε∞ = 0.22 of exact exchange (with ε∞ from r²SCAN in our DFT code); the meta-GGA r²SCAN; or the GGA PBEsol. With less exact exchange a trapped carrier tends to spread further. The cell has 144 sites, on r²SCAN's lattice from our DFT code, with the Γ point alone, a cutoff of 400 eV and the PAW files Hf_sv, Mn_pv and O. The starting structure and the spin came from an earlier search over sites, shapes and spins, in r²SCAN and HSE06 in our DFT code. HSE06 relaxed it at that spin, aiming at forces under 0.05 eV/Å. Each method was then made self-consistent at that one structure and spin, from HSE06's orbitals. The contact term includes VASP's perturbative term for the core's polarisation at Mn and O, which VASP finds with a GGA's potential in every method. It leaves out the frozen core's polarisation at Hf. No quadrupole coupling is given for Hf, as the field gradient there depends too much on the PAW file or on spin–orbit coupling. No zero-field splitting is given, since this method can't give one for spins on heavier atoms or on separate anions. The calculation is scalar-relativistic, with no spin–orbit coupling, and so has no g shift and no orbital term. It has no vibrations either. Nuclear spins, moments and abundances are from EasySpin's table, after Stone (IAEA INDC(NDS)-0658 and 0650).", "lab_check": "For transition-metal guests' own nuclei, the method missed its check against 28 measured couplings: HSE06's median error in a coupling's size was 39%, with 8 within 30%. DD-PBE0's was 39%, r²SCAN's 51% and PBEsol's 48%. Even the 16 d³ and d⁵ ions of V to Fe, which have little orbital moment, were all too small in size in HSE06, by 30 to 57%. The 5 d⁷ and d⁸ ions of Co, Ni and Cu, whose orbital term is left out, were all too large, by 15 to 216%. For nuclei other than transition-metal guests' own, the method passed its check against 73 measured couplings of 45 centres: HSE06's median error in a coupling's size was 7%, with 65 within 30%. DD-PBE0's was 7%, r²SCAN's 10% and PBEsol's 19%. HSE06's median error in 16 measured quadrupole couplings' sizes was 8%, and 58 of 71 centres had the point group of their source's model. Signs weren't checked, and many of the measured values were read from abstracts or from others' tables. Another 8 measured centres have no finished calculation.", "known_error": "In tests in HSE06 on a few centres, the largest coupling of the atom with the most spin changed by up to 7% in a cell twice as large (5 centres, in SiC, AlN, Si₃N₄ and HfO₂), by up to 3% with a higher cutoff and finer grids (9 centres), and by under 1% when relaxed further (10). In the first two of those tests, weaker couplings changed by up to 11% and 6%. All of those were at the Γ point. For five more centres in smaller cells of InGaZnO₄, In₂O₃ and ZnO, three of them at a mean-value point, the higher cutoff and finer grids changed none by over 4%. In narrower gaps the spin reaches further, and the errors are larger: for Se⁺ in Si, in PBEsol, 512 sites on a mesh changed the nearest Si's coupling by about 20%, and a weaker one by over a factor of two. Each PAW file was tested on a few small radicals or free ions, against all-electron X2C in PySCF in the same functional, with the coupling's operator by our own code. Each isotope below has VASP's error in a for the worst test with s-like spin, and for the worst with pure p or d spin, whose a comes from polarisation alone, where there was such a test. Those errors are percentages of the all-electron HSE06 value, and a positive one lies on the side away from zero. With p or d spin, much of r²SCAN's and PBEsol's difference from HSE06 in a is this error in the core's treatment, so b and the atoms' spins compare the functionals more fairly. The field gradients weren't tested in that way. Quadrupole couplings of B, Zn, Ga, Ge and In may be somewhat off. Searching 47 defects again, with three times the random moves, found a state that was over 0.1 eV lower at 5 of their 154 stable charges (3%), all in oxides.", "definitions": "Couplings are for H = S·A·I, with the state's whole spin S, and include the sign of the isotope's magnetic moment. The isotropic part a is the contact term. The axial part b is half of the dipolar principal value of largest size, so an axial tensor has a + 2b along its axis and a − b across it. At g = 2, 28.0 MHz splits a line by 1 mT. Vzz is the electric field gradient's principal value of largest size, and η is |Vxx − Vyy|/|Vzz|. In the methods other than HSE06, b and Vzz are from the principal values whose axes lie nearest to HSE06's. An atom's spin is the net spin, in electrons, of all the space that is nearer to it than to any other atom, so a vacancy's is shared among its neighbours. The parts by angular momentum are those within its PAW sphere, which misses much of a diffuse orbital and can take in some of a neighbour's. Places are in Å from the defect's middle. They and the axes are in the Cartesian frame of the primitive cell below. A small v is a vacancy.", "notes": ["Spin lies in the d shell of Mn. Except in high-spin d⁵ and octahedral d³, the missing orbital term can change its couplings by up to a factor of three, or even their sign."], "structure_in_HSE06": {"in_words": "One Mn lies on a 7-fold site of Hf, with 6 O at 1.88 to 2.26 Å.", "atoms_as_element_x_y_z_spin": ["Mn 0.00 0.00 0.00 3.85", "O 1.60 -0.99 0.10 0.00", "O 0.66 0.73 1.67 -0.02", "O -1.61 1.14 0.72 -0.01", "O 1.04 1.62 -0.94 0.06", "O -0.76 -1.29 -1.55 0.00", "O -1.26 -1.55 1.06 0.05", "O -1.36 1.27 -1.99 0.02"]}, "spin_on_all_atoms_by_element": {"HSE06": {"Hf": 0.03, "Mn": 3.85, "O": 0.12}, "DD-PBE0": {"Hf": 0.03, "Mn": 3.83, "O": 0.13}, "r²SCAN": {"Hf": 0.04, "Mn": 3.79, "O": 0.16}, "PBEsol": {"Hf": 0.06, "Mn": 3.68, "O": 0.26}}, "isotopes": {"⁵⁵Mn": {"I": "5/2", "γ/2π_MHz/T": 10.529, "Q_barn": 0.33, "natural_abundance_percent": 100.0, "tests_on_radicals": {"with pure d spin": {"all_electron_a_in_HSE06_MHz": -291, "VASP's_error_percent": {"HSE06": -9, "r²SCAN": 13, "PBEsol": 0}}}}, "¹⁷O": {"I": "5/2", "γ/2π_MHz/T": -5.774, "Q_barn": -0.0256, "natural_abundance_percent": 0.038, "tests_on_radicals": {"with s-like spin": {"all_electron_a_in_HSE06_MHz": -275, "VASP's_error_percent": {"HSE06": 3, "r²SCAN": 15, "PBEsol": 6}}, "with pure p spin": {"all_electron_a_in_HSE06_MHz": -58.8, "VASP's_error_percent": {"HSE06": 5, "r²SCAN": 69, "PBEsol": 19}}, "VASP's_error_in_b_in_HSE06_percent": 2}}, "¹⁷⁷Hf": {"I": "7/2", "γ/2π_MHz/T": 1.728, "Q_barn": 3.37, "natural_abundance_percent": 18.6, "tests_on_radicals": {"with pure d spin": "none", "with s-like spin": {"all_electron_a_in_HSE06_MHz": 511, "VASP's_error_percent": {"HSE06": 10, "r²SCAN": 10, "PBEsol": 12}}, "VASP's_error_in_b_in_HSE06_percent": -7}}}, "about_the_shells": "No symmetry was imposed on the runs. The approximate point group has those of the crystal's operations that keep the nearby atoms within 0.07 Å (0.2 Å in a flexible network, if its bonds match), and the main spins and their couplings within 15%, in HSE06 or on a mesh if one was run. Spins and tensors are averaged over it, since the supercell and its k-point often have less symmetry than the defect. Where they split like nuclei by more than that, the group found is too low. A shell is the nuclei of one element that lie about as far from the defect's middle and whose principal values match within about 5% of the largest, by symmetry or by chance. Its values are their mean, and its place, neighbours and axis are those of one of them. Only the defect's own atoms, those with the most spin and the most strongly coupled are given, and none that lies nearly as close to the defect's image in the next cell. The values are for one frozen structure, whose spin can be gathered on fewer atoms than ESR finds. A real centre that hops or tunnels between like distortions shows their average, and one on another of the host's sites may differ.", "approximate_point_group": "C1", "shells": [{"nucleus": "⁵⁵Mn", "count": 1, "role": "the defect's own and the one with the most spin in HSE06", "place_Å": "0.00 0.00 0.00", "neighbours": "6 O at 1.88 to 2.26 Å", "spin_on_each_atom": {"HSE06": 3.849, "DD-PBE0": 3.832, "r²SCAN": 3.795, "PBEsol": 3.678}, "spin_in_its_sphere_in_HSE06": {"s": 0.023, "p": 0.027, "d": 3.767}, "isotropic_a_MHz": {"HSE06": -134, "DD-PBE0": -132, "r²SCAN": -111, "PBEsol": -115}, "core's_part_of_a_in_HSE06_MHz": -248, "axial_b_MHz": {"HSE06": 30.6, "DD-PBE0": 30.5, "r²SCAN": 28.9, "PBEsol": 28.5}, "principal_values_in_HSE06_MHz": [-173, -156, -72.6], "axis_of_b_in_HSE06": "0.40 0.70 -0.58", "quadrupole_coupling_eQVzz/h_MHz": {"HSE06": -57.2, "DD-PBE0": -56.2, "r²SCAN": -50.3, "PBEsol": -48.0}, "η_in_HSE06": 0.18}, {"nucleus": "¹⁷O", "count": 1, "place_Å": "1.04 1.62 -0.94", "from_the_nearest_atom_with_the_most_spin_Å": 2.15, "neighbours": "2 Hf at 1.99 to 2.06 Å and 1 Mn at 2.15 Å", "spin_on_each_atom": {"HSE06": 0.063, "DD-PBE0": 0.065, "r²SCAN": 0.071, "PBEsol": 0.081}, "spin_in_its_sphere_in_HSE06": {"s": 0.006, "p": 0.041}, "isotropic_a_MHz": {"HSE06": -13.5, "DD-PBE0": -13.6, "r²SCAN": -15.5, "PBEsol": -13.9}, "core's_part_of_a_in_HSE06_MHz": 1.6, "axial_b_MHz": {"HSE06": -1.98, "DD-PBE0": -2.0, "r²SCAN": -2.07, "PBEsol": -2.01}, "principal_values_in_HSE06_MHz": [-17.5, -11.9, -11.1], "axis_of_b_in_HSE06": "0.49 0.74 -0.47", "quadrupole_coupling_eQVzz/h_MHz": {"HSE06": -1.09, "DD-PBE0": -1.1, "r²SCAN": -1.07, "PBEsol": -1.21}, "η_in_HSE06": 0.65}, {"nucleus": "¹⁷O", "count": 1, "place_Å": "-1.26 -1.55 1.06", "from_the_nearest_atom_with_the_most_spin_Å": 2.26, "neighbours": "3 Hf at 2.08 to 2.18 Å and 1 Mn at 2.26 Å", "spin_on_each_atom": {"HSE06": 0.047, "DD-PBE0": 0.048, "r²SCAN": 0.051, "PBEsol": 0.057}, "spin_in_its_sphere_in_HSE06": {"s": 0.005, "p": 0.029}, "isotropic_a_MHz": {"HSE06": -10.8, "DD-PBE0": -10.9, "r²SCAN": -12.3, "PBEsol": -11.5}, "core's_part_of_a_in_HSE06_MHz": 1.13, "axial_b_MHz": {"HSE06": -1.86, "DD-PBE0": -1.87, "r²SCAN": -1.91, "PBEsol": -1.84}, "principal_values_in_HSE06_MHz": [-14.5, -8.94, -8.87], "axis_of_b_in_HSE06": "0.55 0.70 -0.45", "quadrupole_coupling_eQVzz/h_MHz": {"HSE06": -0.8, "DD-PBE0": -0.82, "r²SCAN": -0.94, "PBEsol": -0.99}, "η_in_HSE06": 0.24}, {"nucleus": "¹⁷O", "count": 1, "place_Å": "1.60 -0.99 0.10", "from_the_nearest_atom_with_the_most_spin_Å": 1.88, "neighbours": "1 Mn at 1.88 Å and 2 Hf at 2.05 to 2.12 Å", "spin_on_each_atom": {"HSE06": 0.004, "DD-PBE0": 0.009, "r²SCAN": 0.015, "PBEsol": 0.04}, "spin_in_its_sphere_in_HSE06": {"s": -0.001, "p": -0.016}, "isotropic_a_MHz": {"HSE06": 1.58, "DD-PBE0": 1.37, "r²SCAN": -0.16, "PBEsol": 0.62}, "core's_part_of_a_in_HSE06_MHz": -0.42, "axial_b_MHz": {"HSE06": 2.34, "DD-PBE0": 2.28, "r²SCAN": 2.26, "PBEsol": 2.04}, "principal_values_in_HSE06_MHz": [6.25, -1.19, -0.33], "axis_of_b_in_HSE06": "0.85 -0.46 0.24", "quadrupole_coupling_eQVzz/h_MHz": {"HSE06": -3.47, "DD-PBE0": -3.44, "r²SCAN": -3.31, "PBEsol": -3.1}, "η_in_HSE06": 0.3}, {"nucleus": "¹⁷⁷Hf", "count": 1, "place_Å": "2.37 -0.35 1.97", "from_the_nearest_atom_with_the_most_spin_Å": 3.1, "neighbours": "7 O at 2.04 to 2.25 Å", "spin_on_each_atom": {"HSE06": 0.003, "DD-PBE0": 0.003, "r²SCAN": 0.004, "PBEsol": 0.006}, "spin_in_its_sphere_in_HSE06": {"d": 0.002}, "isotropic_a_MHz": {"HSE06": 4.81, "DD-PBE0": 4.91, "r²SCAN": 4.86, "PBEsol": 5.74}, "axial_b_MHz": {"HSE06": 0.29, "DD-PBE0": 0.29, "r²SCAN": 0.29, "PBEsol": 0.34}, "principal_values_in_HSE06_MHz": [5.39, 4.72, 4.31], "axis_of_b_in_HSE06": "0.78 -0.13 0.62"}, {"nucleus": "¹⁷O", "count": 1, "place_Å": "-1.36 1.27 -1.99", "from_the_nearest_atom_with_the_most_spin_Å": 2.72, "neighbours": "3 Hf at 2.06 to 2.11 Å", "spin_on_each_atom": {"HSE06": 0.015, "DD-PBE0": 0.016, "r²SCAN": 0.017, "PBEsol": 0.022}, "spin_in_its_sphere_in_HSE06": {"s": 0.001, "p": 0.011}, "isotropic_a_MHz": {"HSE06": -2.16, "DD-PBE0": -2.19, "r²SCAN": -2.56, "PBEsol": -2.44}, "core's_part_of_a_in_HSE06_MHz": 0.44, "axial_b_MHz": {"HSE06": -1.02, "DD-PBE0": -1.03, "r²SCAN": -1.09, "PBEsol": -1.15}, "principal_values_in_HSE06_MHz": [-4.2, -1.17, -1.12], "axis_of_b_in_HSE06": "0.51 -0.48 0.71", "quadrupole_coupling_eQVzz/h_MHz": {"HSE06": 2.05, "DD-PBE0": 2.02, "r²SCAN": 1.94, "PBEsol": 1.75}, "η_in_HSE06": 0.31}, {"nucleus": "¹⁷O", "count": 1, "place_Å": "0.66 0.73 1.67", "from_the_nearest_atom_with_the_most_spin_Å": 1.93, "neighbours": "1 Mn at 1.93 Å and 2 Hf at 2.04 to 2.05 Å", "spin_on_each_atom": {"HSE06": -0.017, "DD-PBE0": -0.013, "r²SCAN": -0.007, "PBEsol": 0.013}, "spin_in_its_sphere_in_HSE06": {"s": -0.001, "p": -0.03}, "isotropic_a_MHz": {"HSE06": -0.3, "DD-PBE0": -0.49, "r²SCAN": -1.6, "PBEsol": -1.3}, "core's_part_of_a_in_HSE06_MHz": -1.09, "axial_b_MHz": {"HSE06": 2.12, "DD-PBE0": 2.04, "r²SCAN": 1.88, "PBEsol": 1.56}, "principal_values_in_HSE06_MHz": [3.94, -3.27, -1.57], "axis_of_b_in_HSE06": "0.30 0.32 0.90", "quadrupole_coupling_eQVzz/h_MHz": {"HSE06": -2.93, "DD-PBE0": -2.93, "r²SCAN": -2.85, "PBEsol": -2.81}, "η_in_HSE06": 0.54}, {"nucleus": "¹⁷⁷Hf", "count": 1, "place_Å": "-0.54 2.23 2.37", "from_the_nearest_atom_with_the_most_spin_Å": 3.3, "neighbours": "7 O at 2.04 to 2.27 Å", "spin_on_each_atom": {"HSE06": 0.004, "DD-PBE0": 0.005, "r²SCAN": 0.006, "PBEsol": 0.007}, "spin_in_its_sphere_in_HSE06": {"d": 0.004}, "isotropic_a_MHz": {"HSE06": 2.53, "DD-PBE0": 2.59, "r²SCAN": 2.57, "PBEsol": 3.1}, "axial_b_MHz": {"HSE06": 0.2, "DD-PBE0": 0.2, "r²SCAN": 0.2, "PBEsol": 0.22}, "principal_values_in_HSE06_MHz": [2.93, 2.49, 2.16]}], "agreement_between_methods": {"about": "Each is against HSE06. The overlap is 1 − Σ|s − s′|/Σ(|s| + |s′|) over all atoms, and is 1 where their spins are the same. The counts and the mean are over the shells above that have a principal value of 5 MHz or more in HSE06, and the mean is of the changes' sizes, in the principal value whose axis lies nearest to that of HSE06's largest. DD-PBE0 has nearly HSE06's share of exact exchange in this host, so their agreement is little test.", "DD-PBE0": {"overlap_of_the_atoms'_spins": 1.0, "shells_with_the_same_sign_of_a": "5 of 5", "same_strongest_shell": true, "mean_change_in_the_largest_principal_value_percent": 2}, "r²SCAN": {"overlap_of_the_atoms'_spins": 0.99, "shells_with_the_same_sign_of_a": "4 of 5", "same_strongest_shell": true, "mean_change_in_the_largest_principal_value_percent": 14}, "PBEsol": {"overlap_of_the_atoms'_spins": 0.96, "shells_with_the_same_sign_of_a": "5 of 5", "same_strongest_shell": true, "mean_change_in_the_largest_principal_value_percent": 13}}, "host_crystal": {"space_group": "P2_1/c", "primitive_cell_Å": ["5.1136 0.0000 -0.0068", "0.0000 5.1816 0.0000", "-0.8647 0.0000 5.2237"], "supercell_matrix": [[-1, 2, -1], [1, 2, 1], [2, -1, -1]], "nearest_image_Å": 12.4}, "run_times": ["a rough start in PBEsol or PBEsol+U, an HSE06 relaxation, and the couplings in HSE06 and then in the three other methods, in VASP (144 atoms): 8,716 s on 16 vCPUs (AMD EPYC)."]}